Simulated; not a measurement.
{"formula": "AgRh2F11", "space_group": "I4/mcm", "property": "phonon spectrum", "method": {"name": "harmonic phonons by finite displacements in r²SCAN", "program": "Our DFT code for the forces and phonopy 4.13 for the interpolation, with our own scripts for the force constants and sums", "known_error": "In our tests of r²SCAN, 11 of 136 crystals with a measured structure had an imaginary mode, and in 7 crystals whose lowest mode was at 20i to 73i cm⁻¹, VASP's lay within 9 cm⁻¹ of it."}, "notes": ["The force constants are from frozen waves at 4 distinct wavevectors, on a superlattice that is at least 16 Å across.", "The electrons are smeared by 0.15 eV, which weakens any anomaly that comes from the Fermi surface.", "The zone's boundary is listed only where a wave doubles the cell.", "The k-points can move a metal's low modes far: in our tests a denser mesh raised one by half in one metal, and made a large imaginary one real in another.", "The spectrum is that of this magnetic state, and weak moments that the real metal lacks could hide an instability.", "The dispersion's lines are in the reciprocal axes of the conventional cell, and run from Γ up to the wave that doubles the primitive cell. A point with * is interpolated, which is least sure for the lowest branches, and can make a real mode imaginary.", "A negative frequency is an imaginary one.", "Wavevectors q are in the reciprocal axes of the conventional cell.", "The remaining notes are on the crystal's structure and ground state.", "Without a U, r²SCAN can turn an insulating oxide or halide with moments into a metal.", "r²SCAN can give a metal moments that are too large, or that the real one lacks, and can choose the wrong order."], "caution": "Some of these results are doubtful; see the notes after them.", "structure": {"cell": {"a": 8.869, "c": 10.236}, "sites": [["Ag", "4a", 0, 0, 0.25], ["Rh", "8h", 0.1586, 0.6586, 0], ["F", "4d", 0, 0.5, 0], ["F", "8h", 0.3037, 0.8037, 0], ["F", "32m", 0.0552, 0.2344, 0.3708]], "relaxed_in": "r²SCAN", "starting_structure": "a calculated one from the Alexandria database"}, "values": {"has_imaginary_modes": true, "most_imaginary_frequency_cm-1": -107, "most_imaginary_at": "q = (0, 0, 1)", "highest_frequency_cm-1": 709, "optical_frequencies_at_gamma_cm-1": [-102, -20, 33, 55, 55, 57, 60, 62, 62, 63, 63, 75, 75, 88, 90, 90, 94, 99, 111, 117, 120, 120, 120, 142, 142, 145, 146, 146, 157, 157, 197, 203, 212, 212, 215, 221, 221, 221, 227, 227, 231, 237, 240, 241, 250, 260, 260, 272, 272, 273, 282, 285, 289, 300, 300, 300, 302, 302, 303, 319, 468, 474, 474, 509, 509, 554, 566, 566, 592, 621, 623, 627, 627, 633, 633, 634, 634, 703, 703, 705, 707], "frequencies_at_zone_boundary_cm-1": {"q = (0, 0, 1)": [-107, -28, 9, 17, 17, 26, 26, 36, 53, 54, 54, 62, 62, 65, 76, 83, 97, 97, 100, 103, 103, 107, 107, 110, 113, 130, 139, 139, 142, 160, 164, 167, 171, 171, 193, 206, 206, 206, 218, 220, 220, 227, 231, 231, 236, 238, 241, 242, 257, 257, 268, 268, 280, 285, 291, 292, 299, 299, 303, 303, 304, 310, 328, 372, 484, 484, 510, 510, 567, 568, 569, 569, 602, 606, 623, 623, 626, 626, 662, 667, 702, 705, 705, 705], "q = (1/2, 1/2, 0)": [-11, 22, 30, 44, 48, 50, 51, 52, 54, 55, 56, 62, 64, 65, 69, 70, 72, 80, 81, 89, 97, 102, 110, 122, 125, 129, 141, 146, 146, 148, 153, 154, 158, 189, 199, 206, 210, 219, 220, 221, 221, 224, 225, 228, 236, 240, 244, 246, 265, 267, 269, 274, 281, 282, 283, 286, 286, 290, 307, 309, 310, 310, 327, 406, 477, 484, 510, 510, 556, 566, 568, 585, 609, 609, 621, 624, 638, 638, 642, 652, 704, 704, 705, 708], "q = (1/2, 0, 1/2)": [31, 31, 38, 38, 44, 44, 53, 53, 56, 56, 67, 67, 68, 68, 75, 75, 78, 78, 87, 87, 97, 97, 114, 114, 132, 132, 138, 138, 152, 152, 164, 164, 167, 167, 201, 201, 216, 216, 217, 217, 225, 225, 228, 228, 237, 237, 244, 244, 265, 265, 270, 270, 277, 277, 284, 284, 298, 298, 301, 301, 314, 314, 361, 361, 481, 481, 511, 511, 565, 565, 573, 573, 609, 609, 626, 626, 635, 635, 647, 647, 702, 702, 708, 708]}, "dispersion_cm-1": {"(ζ, 0, 0)": {"ζ = 0": [-102, -20, 0, 0, 0, 33, 55, 55, 57, 60, 62, 62, 63, 63, 75, 75, 88, 90, 90, 94, 99, 111, 117, 119, 119, 120, 142, 142, 145, 146, 146, 157, 157, 197, 203, 212, 212, 215, 221, 221, 221, 227, 227, 231, 237, 240, 241, 250, 260, 260, 272, 272, 273, 282, 285, 289, 300, 300, 300, 302, 302, 303, 319, 468, 474, 474, 509, 509, 554, 566, 566, 592, 621, 623, 627, 627, 633, 633, 634, 634, 703, 703, 705, 707], "ζ = 1/2*": [16, 20, 34, 36, 44, 48, 51, 52, 56, 57, 58, 64, 68, 74, 74, 76, 77, 87, 91, 92, 92, 94, 114, 116, 116, 128, 136, 141, 151, 152, 153, 161, 164, 177, 200, 201, 213, 214, 217, 221, 225, 227, 228, 229, 235, 240, 241, 246, 264, 265, 269, 271, 275, 280, 284, 285, 298, 298, 300, 301, 313, 315, 330, 390, 484, 484, 509, 510, 557, 563, 570, 583, 612, 613, 621, 623, 631, 631, 649, 656, 701, 702, 707, 708], "ζ = 1": [-107, -28, 9, 17, 17, 26, 26, 36, 53, 54, 54, 62, 62, 65, 76, 83, 97, 97, 100, 103, 103, 107, 107, 110, 113, 130, 139, 139, 142, 160, 164, 167, 171, 171, 193, 206, 206, 206, 218, 220, 220, 227, 231, 231, 236, 238, 241, 242, 257, 257, 268, 268, 280, 285, 291, 292, 299, 299, 303, 303, 304, 310, 328, 372, 484, 484, 510, 510, 567, 568, 569, 569, 602, 606, 623, 623, 626, 626, 662, 667, 702, 705, 705, 705]}, "(ζ, ζ, 0)": {"ζ = 0": [-102, -20, 0, 0, 0, 33, 55, 55, 57, 60, 62, 62, 63, 63, 75, 75, 88, 90, 90, 94, 99, 111, 117, 119, 119, 120, 142, 142, 145, 146, 146, 157, 157, 197, 203, 212, 212, 215, 221, 221, 221, 227, 227, 231, 237, 240, 241, 250, 260, 260, 272, 272, 273, 282, 285, 289, 300, 300, 300, 302, 302, 303, 319, 468, 474, 474, 509, 509, 554, 566, 566, 592, 621, 623, 627, 627, 633, 633, 634, 634, 703, 703, 705, 707], "ζ = 1/4*": [-51, -16, 14, 22, 46, 51, 51, 54, 55, 61, 63, 64, 64, 67, 72, 72, 83, 84, 84, 92, 97, 102, 109, 114, 119, 129, 141, 146, 147, 149, 152, 154, 158, 198, 200, 205, 209, 215, 220, 222, 223, 224, 225, 233, 235, 239, 242, 248, 263, 264, 269, 273, 277, 279, 283, 287, 292, 297, 303, 306, 308, 313, 317, 431, 476, 483, 509, 510, 554, 566, 566, 589, 615, 616, 623, 624, 636, 637, 639, 645, 702, 703, 705, 709], "ζ = 1/2": [-11, 22, 30, 44, 48, 50, 51, 52, 54, 55, 56, 62, 64, 65, 69, 70, 72, 80, 81, 89, 97, 102, 110, 122, 125, 129, 141, 146, 146, 148, 153, 154, 158, 189, 199, 206, 210, 219, 220, 221, 221, 224, 225, 228, 236, 240, 244, 246, 265, 267, 269, 274, 281, 282, 283, 286, 286, 290, 307, 309, 310, 310, 327, 406, 477, 484, 510, 510, 556, 566, 568, 585, 609, 609, 621, 624, 638, 638, 642, 652, 704, 704, 705, 708]}, "(0, 0, ζ)": {"ζ = 0": [-102, -20, 0, 0, 0, 33, 55, 55, 57, 60, 62, 62, 63, 63, 75, 75, 88, 90, 90, 94, 99, 111, 117, 119, 119, 120, 142, 142, 145, 146, 146, 157, 157, 197, 203, 212, 212, 215, 221, 221, 221, 227, 227, 231, 237, 240, 241, 250, 260, 260, 272, 272, 273, 282, 285, 289, 300, 300, 300, 302, 302, 303, 319, 468, 474, 474, 509, 509, 554, 566, 566, 592, 621, 623, 627, 627, 633, 633, 634, 634, 703, 703, 705, 707], "ζ = 1/2*": [-95, -21, 19, 19, 22, 40, 40, 51, 53, 57, 57, 66, 66, 68, 72, 82, 82, 83, 99, 100, 100, 110, 111, 114, 114, 133, 143, 143, 144, 158, 159, 159, 162, 197, 198, 207, 210, 210, 215, 221, 221, 228, 228, 232, 233, 235, 242, 249, 258, 258, 270, 270, 277, 285, 287, 291, 300, 300, 302, 302, 304, 315, 316, 416, 478, 478, 511, 511, 560, 574, 574, 577, 610, 610, 610, 618, 643, 643, 648, 648, 704, 704, 705, 705], "ζ = 1": [-107, -28, 9, 17, 17, 26, 26, 36, 53, 54, 54, 62, 62, 65, 76, 83, 97, 97, 100, 103, 103, 107, 107, 110, 113, 130, 139, 139, 142, 160, 164, 167, 171, 171, 193, 206, 206, 206, 218, 220, 220, 227, 231, 231, 236, 238, 241, 242, 257, 257, 268, 268, 280, 285, 291, 292, 299, 299, 303, 303, 304, 310, 328, 372, 484, 484, 510, 510, 567, 568, 569, 569, 602, 606, 623, 623, 626, 626, 662, 667, 702, 705, 705, 705]}}, "density_of_states": {"bin_width_cm-1": 40, "percent_of_modes": [5, 14, 9, 9, 3, 13, 9, 11, 1, 1, 0, 1, 4, 1, 4, 7, 2, 5], "percent_imaginary": 1.0}, "mean_frequency_cm-1": null, "zero_point_energy_meV_per_atom": null, "vibrational_entropy_J_per_K_mol_atoms": null, "isochoric_heat_capacity_J_per_K_mol_atoms": null}, "ground_state": {"method": "r²SCAN", "program": "our DFT code", "energy_above_hull_meV_per_atom": 48, "magnetic_order": "ferromagnetic", "kind_of_order_is_decided_in_this_method": false}, "notes_on_the_results": {"notes": ["The imaginary modes weren't calculated again with more k-points, although too few can make one where the bands are steep.", "There are imaginary modes at 3 of the 4 wavevectors that were calculated. The lowest calculated mode is 107i cm⁻¹ at the zone-boundary point q = (0, 0, 1). It has 100% of its kinetic energy on F, and moves the atoms mostly perpendicular to c. F moves furthest. So in r²SCAN the crystal would distort at 0 K, but that functional can invent such a mode in a magnetic metal. In our test it gave a stable ferromagnet (hcp Co) a mode of about 250i cm⁻¹ in two codes, where PBEsol has a real one at 266 cm⁻¹.", "The sums over the modes don't count as values, since they need every mode to be real. With every imaginary mode, which is 1.0% of all, taken as a real one of the same size, the sums over the zone give a mean frequency of 275 cm⁻¹, a zero-point energy of 51.1 meV per atom, and at 298 K an entropy of 29.0 and a heat capacity of 20.7 J/(K·mol of atoms). The lowest gap in the spectrum runs from 250 to 257 cm⁻¹.", "It's calculated as a metal, without LO–TO splitting, so if the real crystal has a gap, the top of each band of modes may be too low.", "The forces are those of its calculated ferromagnetic order at 0 K.", "The remaining notes are on the crystal's structure and ground state.", "The crystal's relaxation began in space group Ibam with 28 atoms in the primitive cell, and ended within 0.03 Å of the higher symmetry of space group I4/mcm.", "The magnetic order is undecided, since the lowest states are too close to rank with confidence.", "The ground state leaves out spin–orbit coupling, which is strong on Rh, and can change or remove the moments, and with them the order and any gap."]}, "run_times": {"this_property": ["Our DFT code, r²SCAN single point, 57 runs (spin-polarised): from 12 s (28 atoms, 128 k-points) to 13 min (56 atoms, 64 k-points) on 16 vCPUs, summing to 5.8 h.", "phonopy, phonon spectrum and thermal properties from given force constants (28 atoms): 3 s on 4 vCPUs (AMD EPYC).", "phonopy, phonon density of states from given force constants (28 atoms): 2 s on 4 vCPUs (AMD EPYC).", "phonopy, phonon dispersion from given force constants (28 atoms): 1 s on 4 vCPUs (AMD EPYC).", "Together these used 92 vCPU-hours."]}}